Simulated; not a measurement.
{"formula": "Sc3Rh2Ga4", "space_group": "C2/m", "property": "Bader charges", "method": {"name": "r²SCAN, with Bader's analysis of the density", "program": "our DFT code", "known_error": "In our tests on over 100 crystals, our DFT code's and VASP's mean charges of an element differed by 0.01 e in the median, and by about 0.3 e at most, in perchlorates, where our DFT code's match a calculation with all the electrons."}, "notes": ["Sites are numbered by element in the order of the structure's list, and are given only where an element's atoms differ by 0.05 e or more.", "A Bader charge is not an oxidation state: in a salt it's usually smaller, and in an alloy it also counts how the atoms share the space.", "Our own script averages the atoms' charges, and gives any maximum of the density on a bond between two like atoms of a non-metal or metalloid to those atoms.", "Electrons between the atoms, as in an electride, count as an atom's unless the density has a maximum there."], "structure": {"cell": {"a": 9.909, "b": 4.383, "c": 8.067, "beta": 119.31}, "sites": [["Sc", "2a", 0, 0, 0], ["Sc", "4i", 0.333, 0, 0.3383], ["Rh", "4i", 0.3932, 0, 0.725], ["Ga", "4i", 0.0749, 0, 0.4042], ["Ga", "4i", 0.31, 0, 0.9724]], "relaxed_in": "r²SCAN", "starting_structure": "a calculated one from the Alexandria database"}, "values": {"mean_charges_e": {"Sc": 1.55, "Rh": -1.47, "Ga": -0.43}, "charges_of_unlike_sites_e": {"Ga1": -0.38, "Ga2": -0.47}, "mean_basin_volumes_Å3": {"Sc": 11.1, "Rh": 22.6, "Ga": 18.6}}, "ground_state": {"method": "r²SCAN", "program": "our DFT code", "energy_above_hull_meV_per_atom": 40, "magnetic_order": "none"}, "run_times": {"this_property": ["Our DFT code, r²SCAN single point with Bader charges (9 atoms, 576 k-points): 17 s on 16 vCPUs (Intel Xeon)."]}}